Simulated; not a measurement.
{"property": "adsorption energy beyond DFT", "adsorbate": "AlMe3", "adsorbate_name": "trimethylaluminium", "adsorbate_formula": "C3H9Al", "surface": "bare Ru(0001)", "series": ["Adsorption of the methylaluminium chlorides on bare Ru(0001), changing the number of Cl", "Adsorption of compounds of Al on bare Ru(0001), changing the ligands", "Adsorption of the compounds MMe3 on bare Ru(0001), changing the central atom M", "Adsorption of AlMe3 on the close-packed faces of bare metals, changing the metal", "Adsorption of AlMe3 on the metals, nitrides and oxides that meet in selective deposition, changing the surface", "Adsorption of AlMe3 on Ru(0001), changing how the surface is ended"], "definition": "The energy of the slab with one adsorbate, less those of the relaxed clean slab and the free adsorbate, so that a negative one means binding. It has no zero-point, thermal or spin–orbit term.", "slab": "The slab was cut from the bulk crystal, with 4 atomic layers. The lowest 2 are held at the bulk's places. Its cell has 64 Ru, and one adsorbate on one side, which is 0.99 per nm².", "structures": "A value beyond DFT is from single points on r²SCAN+rVV10's lattice and structures, and not at its own minimum. The structure with the adsorbate is the lowest found in which it stays whole, from poses that learned potentials proposed. Its Al is bonded to 3 Ru of the surface; 3 of its C are each bonded to 1 Ru of the surface.", "methods": {"RPA": "Exact exchange and the RPA's correlation on PBEsol's orbitals, with PAW, cutoffs of 570 eV for the orbitals and 200 eV for the response, and the DFT code's own corrections for that cutoff and for the mesh. It takes the whole slab, without spin, in a cell 22 Å high, with a shifted 2×2 mesh, and the free adsorbate in a box. The slab has Fermi–Dirac smearing of 0.1 eV.", "the functionals": "Plane-wave PAW DFT, with a dipole correction and Gaussian smearing of 0.2 eV, extrapolated to none. r²SCAN+rVV10 relaxed the slabs at a cutoff of 570 eV with a shifted 2×2 mesh, and their energies are single points with a shifted 3×3 mesh. rev-vdW-DF2 and vdW-DF2 each relaxed the lowest structure and its references again, with no search of its own (so a looser form may be lower in it) and with the slab scaled to its own lattice, at 510 eV (570 for vdW-DF2). The free adsorbate is in a box, at Γ with 0.01 eV of smearing, relaxed from a conformer that the learned potential OrbMol chose. The DFT code's cutoffs are the middle of a smooth edge, and its single points have its search for lower electronic states. The slab's runs have no spin."}, "known_errors": {"beyond DFT": "This sort of face and adsorbate is unchecked against measurements. Against 16 measured energies of NH₃ and small organic molecules on Cu, Ag, Au and Pt, RPA erred by 0.12 eV (18%) on average, and missed our marks for changes between like cases; r²SCAN+rVV10 erred by 0.22 eV (31%) in the same cases. In tests of convergence alone, a finer mesh or a higher response cutoff moved the RPA by 0.01 eV (1%) on average.", "the functionals": "Against 16 measured energies of NH₃ and small organic molecules on Cu, Ag, Au and Pt, r²SCAN+rVV10 failed our check. It missed them by 0.22 eV on average (31% of their mean), always binding too strongly, and changes between like cases by 0.22 eV (42%). The other methods' errors in the energies were 11% in rev-vdW-DF2, 34% in vdW-DF2 and 55% in RPBE (4 cases). None of those adsorbates had Al. Against the RPA on its own structures, on Cu, Ru, Mo and TiN, r²SCAN+rVV10 bound molecules more strongly by 0.42 eV on average (44%, in 38 cases), and atoms and radicals by 0.45 eV (12%, in 17). rev-vdW-DF2 did so by 21% and 13%. In 70 random cases, two searches that were at least as thorough as this one differed by over 0.05 eV in five (by up to 1.2 eV, or about 50%), and in a sixth only one of them found a minimum with the molecule whole. So a lower structure is missed in a few per cent or more. In 25 cases, 1.3 to 2 times the area moved the energy by 0.02 eV on average (1%), and 0.19 at most. On ten metallic faces two more held layers moved CO's and O's energies by 0.06 eV on average (2%), and by 0.13 at most."}, "notes": ["The energies count from a single molecule, but its vapour can be largely dimers or larger clusters, from which it would bind less strongly.", "In r²SCAN+rVV10 the search also met a lower product of a reaction, so the whole adsorbate is at best metastable."], "adsorption_energy_eV": {"RPA": -1.56, "r²SCAN+rVV10": -2.29, "rev-vdW-DF2": -1.88, "vdW-DF2": -0.9}, "agreement": "All the methods agree on the sign.", "structure": {"about": "In Å, from the slab's nearest atom, with z along the outward normal.", "cell_ang": [[10.788, 0.0, 0.0], [-5.394, 9.343, 0.0], [0.0, 0.0, 27.0]], "adsorbate": ["Al 1.43 0.85 1.88", "C 1.43 2.91 2.31", "H 0.54 3.53 2.43", "H 2.33 3.52 2.43", "H 1.43 2.31 3.26", "C 3.13 0.00 2.52", "H 3.66 0.78 3.06", "H 3.92 -0.52 1.95", "H 2.76 -0.77 3.21", "C -0.27 0.00 2.53", "H 0.09 -0.77 3.22", "H -0.81 0.79 3.07", "H -1.06 -0.52 1.95"], "nearest_atoms_of_the_slab": ["Ru 0.00 0.00 0.00", "Ru 2.85 0.01 0.00", "Ru 1.43 2.48 0.02", "Ru 5.50 0.06 -0.09", "Ru -2.65 0.06 -0.09", "Ru 4.13 -2.32 -0.09", "Ru -1.28 -2.32 -0.09", "Ru 2.80 4.74 -0.09", "Ru 0.06 4.74 -0.09", "Ru 4.17 2.41 -0.08", "Ru -1.30 2.40 -0.09", "Ru 1.43 -2.33 -0.08"]}, "run_times": ["the RPA on PBEsol's orbitals, in the DFT code, 2 runs (64 to 77 atoms): 150 to 164 s each on one H200.", "the RPA on PBEsol's orbitals, for the free adsorbate, in the DFT code (13 atoms): 27 s on one H100."]}